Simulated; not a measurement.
{"formula": "NaGe3P3", "space_group": "Pmc2_1", "property": "relaxed structure and formation energy", "method": {"name": "r²SCAN", "program": "dft", "known_error": "On compounds other than oxides and halides in our tests, it missed measured formation enthalpies by 0.06 eV per atom and volumes by 1.6% on average. Its competing phases and elements may have used any of our builds. Put on one zero, their energies agreed within 0.13 meV per atom in nine of ten, but about one magnetic run in fifty ended in another state."}, "notes": ["A learned potential took the relaxation's first steps, and DFT finished it. No distortion of lower symmetry was looked for, except any that an order of spins or orbitals brings, so the crystal may be unstable against one.", "The hull is built from a list of measured and predicted phases of these elements, in the same method. Most of those were relaxed by a learned potential and then loosely by DFT, which in a few left the potential's cell as it was.", "A label such as Ge1 counts that element's sites, in the structure's order.", "The formation energy is relative to bcc Na, diamond Ge and black P (measured enthalpies usually start from red P or else from white P, which lies higher).", "Our list of phases has no other structure of this formula, so none was compared.", "The gap in r²SCAN is typically 20 to 30% too narrow, by our tests."], "structure": {"cell": {"a": 3.63, "b": 8.412, "c": 10.444}, "sites": [["Na", "2a", 0, 0.1345, 0], ["Ge", "2a", 0, 0.2053, 0.2854], ["Ge", "2a", 0, 0.502, 0.8508], ["Ge", "2b", 0.5, 0.317, 0.5853], ["P", "2a", 0, 0.2725, 0.7209], ["P", "2b", 0.5, 0.129, 0.4226], ["P", "2b", 0.5, 0.434, 0.9875]], "relaxed_in": "r²SCAN", "before_relaxation": {"source": "a measured one from the Crystallography Open Database", "space_group": "Pmc2_1", "cell": {"a": 3.628, "b": 8.407, "c": 10.332}, "sites": [["Na", "2a", 0, 0.13, 0], ["Ge", "2a", 0, 0.2058, 0.277], ["Ge", "2a", 0, 0.4969, 0.8549], ["Ge", "2b", 0.5, 0.3148, 0.588], ["P", "2a", 0, 0.2654, 0.7242], ["P", "2b", 0.5, 0.1288, 0.423], ["P", "2b", 0.5, 0.4323, 0.9948]]}}, "values": {"formation_energy_eV_per_atom": -0.222, "energy_above_hull_meV_per_atom": 0, "cohesive_energy_eV_per_atom": 3.49, "band_gap_eV": 1.39, "gap_is_direct": false, "least_direct_gap_eV": 1.7, "density_g_per_cm3": 3.48, "volume_Å3_per_atom": 22.78, "magnetic_order": "none", "dimensions_of_bonding": 3, "is_polar": true, "nearest_neighbours_Å": {"Ge–P": 2.32, "Na–P": 2.98}, "neighbours": {"Na": "5 P (2 at 2.98, 2 at 3.11 and 1 at 3.14 Å) and 1 Ge at 3.04 Å", "Ge1": "2 P at 2.40 Å, 1 Ge at 2.55 Å and 1 Na at 3.04 Å", "Ge2": "3 P (1 at 2.36 and 2 at 2.38 Å) and 1 Ge at 2.55 Å [GeP₃, with angles of 99°]", "Ge3": "4 P (1 at 2.32 and 3 at 2.33 Å) [GeP₄ tetrahedron, angles 102 to 114°]", "P1": "3 Ge (2 at 2.33 and 1 at 2.36 Å) and 1 Na at 3.14 Å", "P2 and P3": "3 Ge at 2.32 to 2.40 Å and 2 Na at 2.98 to 3.11 Å"}, "shortest_distances_of_other_pairs_Å": {"Na–Na": 3.63}, "lowest_mixture_of_other_formulas": [{"formula": "Na3P11", "space_group": "Pbcn", "share_of_atoms": 0.462, "formation_energy_eV_per_atom": -0.315, "structure_is_from": "the Materials Project"}, {"formula": "Ge", "share_of_atoms": 0.363}, {"formula": "Na2Ge3P3", "space_group": "C2/m", "share_of_atoms": 0.176, "formation_energy_eV_per_atom": -0.324, "structure_is_from": "OQMD"}], "energy_above_that_mixture_meV_per_atom": -20}, "measured": ["Measured at 93 K: a = 3.628 Å, b = 8.407 Å and c = 10.332 Å (Feng et al., Dalton Transactions, 2011; COD 7017702). The relaxed volume is 1.2% larger. In the measured cell, the relaxed fractional coordinates put every atom within 0.11 Å of its measured place. One Ge atom's nearest Na in the measured crystal lies at 2.93 Å, and in the relaxed one those two lie 3.04 Å apart. One Ge atom's nearest Ge in the measured crystal lies at 2.63 Å, and in the relaxed one those two lie 2.56 Å apart. Either the calculation or the measurement may be at fault, since published coordinates are often much less sure than the cell.", "The measured optical gap is 2.06 eV, at an unstated temperature, by diffuse reflectance, taken here to be of the form with space group Pmc2_1 (Feng et al., Dalton Transactions, 2012).", "Measured: volume 22.51 Å³/atom (93 K, diffraction)."], "notes_on_the_results": {"notes": ["Through its 5 P, Na shares a face with 1 Ge, edges with 2 Na and 1 Ge, and corners with 10 Ge. Through its 2 P, Ge1 shares an edge with 1 Na, and corners with 2 Na and 4 Ge (Ge–P–Ge 98 to 105°). Through its 3 P, Ge2 shares a face with 1 Na, and corners with 2 Na and 6 Ge (Ge–P–Ge 93 to 103°). Through its 4 P, Ge3 shares corners with 6 Na and 8 Ge (Ge–P–Ge 93 to 105°).", "The relaxed crystal is itself among the listed phases, one from the Materials Project, and the Materials Project or the COD lists a sample in its space group.", "No moments survive from a start with parallel spins.", "The band gap is indirect, from the zone-boundary point k = (0, 0.5, 0) to the zone-boundary point k = (0.5, 0, 0). The least direct gap lies at a point near k = (0, 0, 0.44). Here k is in the reciprocal axes of the conventional cell."]}, "run_times": {"relaxation_and_ground_state": ["r²SCAN single point, 2 runs (14 atoms): 13 s (32 k-points, spin-polarised) and 36 s (120 k-points) on 4 vCPUs (Intel Xeon).", "r²SCAN relaxation (14 atoms, 32 k-points, 7 steps): 49 s on 4 vCPUs (Intel Xeon Platinum 8259CL).", "r²SCAN single point with band energies, 3 runs (14 atoms, 32 k-points): from 14 s (bands at 7 k-points) to 51 s (bands at 71 k-points) on 4 vCPUs, summing to 89 s.", "Together these used 12 vCPU-minutes."]}}